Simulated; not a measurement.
{"formula": "LiEu2Si3", "space_group": "C2/m", "property": "altermagnetism and spin splitting", "method": {"name": "r²SCAN", "program": "dft", "known_error": "Its classing of a given order agreed with a second analysis for all 137 antiferromagnets in our tests, so it is as sure as the calculated order and structure."}, "notes": ["The remaining notes are on the crystal's structure and ground state.", "r²SCAN puts Eu's filled 4f levels too high, which narrows the gap of a compound of divalent Eu or closes it, and its volume can be 5% too small.", "r²SCAN can choose the wrong magnetic order in a metal."], "values": {"is_altermagnet": false, "largest_spin_moment_within_a_sphere_μB": 6.79}, "structure": {"cell": {"a": 15.327, "b": 4.505, "c": 7.788, "beta": 104.73}, "sites": [["Li", "4i", 0.2134, 0, 0.2705], ["Eu", "4i", 0.3771, 0, 0.0635], ["Eu", "4i", 0.3872, 0, 0.5692], ["Si", "4i", 0.044, 0, 0.1467], ["Si", "4i", 0.0462, 0, 0.6488], ["Si", "4i", 0.2037, 0, 0.7141]], "relaxed_in": "r²SCAN", "starting_structure": "a calculated one from the Materials Project"}, "ground_state": {"method": "r²SCAN", "program": "dft", "energy_above_hull_meV_per_atom": 0, "magnetic_order": "antiferromagnetic"}, "notes_on_the_results": {"notes": ["In the calculated order, spins are opposed in all of the Eu2–Eu2 pairs at 3.87 Å and in none of the Eu1–Eu2 pairs at 3.90 Å. An element's sites are numbered as they come in the structure. The real crystal's pattern can be another.", "It isn't an altermagnet, since a translation takes one spin's atoms to the other's, which makes the two spins' bands the same at every k-point. None of the orders that were searched is one."]}}